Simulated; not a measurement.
{"formula": "Ca4PCl5", "space_group": "C2/m", "property": "effective masses", "method": {"name": "r²SCAN+rVV10 without spin–orbit coupling or phonons, as the bare bands' conductivity masses, averaged over each edge's carriers at 300 K", "program": "The DFT code and BoltzTraP2 26.3.1", "known_error": "In our tests against HSE06 with spin–orbit coupling, r²SCAN's mean masses were 8% off for the electrons of 12 semiconductors and 13% off for the holes of nine, which were mostly too light."}, "notes": ["A carrier's mass is the harmonic mean over directions.", "The distance to the next band is the least at one k-point, among the states within 0.1 eV of the edge.", "Coordinates of k are in the reciprocal axes of the conventional cell.", "The remaining notes are on the crystal's structure and ground state.", "The gap of a halide in r²SCAN+rVV10 is typically 25 to 35% too narrow, by our tests."], "structure": {"cell": {"a": 17.398, "b": 4.083, "c": 7.892, "beta": 107.23}, "sites": [["Ca", "4i", 0.1682, 0, 0.1199], ["Ca", "4i", 0.4976, 0, 0.7549], ["P", "2a", 0, 0, 0], ["Cl", "2c", 0, 0, 0.5], ["Cl", "4i", 0.3312, 0, 0.132], ["Cl", "4i", 0.3303, 0, 0.6511]], "relaxed_in": "r²SCAN+rVV10", "starting_structure": "a calculated one from the Alexandria database"}, "values": {"electron_mass_mₑ": 0.57, "electron_masses_by_direction_mₑ": {"along b": 0.34, "along c": 0.44, "normal to the bc plane": 11}, "electron_density_of_states_mass_mₑ": 0.97, "effective_density_of_conduction_states_at_300_K_per_cm3": 2.4e+19, "conduction_bottom_at": "zone-boundary point k = (1, 0, 0)", "distance_to_the_next_conduction_band_eV": 0.95, "hole_mass_mₑ": 1.0, "hole_masses_by_direction_mₑ": {"along b": 0.37, "at 3° from c": 5.6, "at 3° from the normal to the bc plane": 29}, "hole_density_of_states_mass_mₑ": 2.4, "effective_density_of_valence_states_at_300_K_per_cm3": 9.3e+19, "valence_top_at": "Γ", "distance_to_the_next_valence_band_eV": 0.57}, "ground_state": {"method": "r²SCAN+rVV10", "program": "dft", "energy_above_hull_meV_per_atom": 19, "magnetic_order": "none"}, "run_times": {"this_property": ["r²SCAN+rVV10 single point with band energies, 5 runs (10 atoms, 36 k-points): from 7 s (bands at 58 k-points) to 18 s (bands at 257 k-points) on 16 vCPUs, summing to 54 s.", "BoltzTraP2, band interpolation and Boltzmann transport (10 atoms, 3 bands, 507 irreducible k-points): 6 s on 4 vCPUs (AMD EPYC).", "Together these used 15 vCPU-minutes."]}}